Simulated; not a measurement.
{"material": "amorphous SiO₂/largely crystalline HfO₂ with an oxide layer of Eu, at 3.6×10¹⁴ cations/cm²", "family": "thinner and thicker dipole layers between amorphous silica and largely crystalline hafnia", "design": {"dopant": "Eu", "codopant": null, "share": 50, "cations": 4}, "added_cations_1e14_per_cm2": {"Eu": 3.63}, "method": "Learned potentials made this structure. NEP89 quenched the two films, and PET-MAD relaxed them, and then, with every mass set to 25 u, melted the middle of the stack at 5000 K, held it at 3200 K for 4.5 ps, cooled it to 1400 K in 9 ps and then to 100 K, and relaxed it. r²SCAN in VASP at 420 eV (PAW, Γ point, dipole correction) then relaxed it for up to 12 steps, towards 0.12 eV/Å. Atoms tagged 0 stayed where the potentials put them, and those tagged 2 moved as one body. A threshold shift is the vacuum step of a blank, which is the same stack with a layer of HfO₂, less this stack's. The learned potential is poor for open 4f shells, so it melted Y in place of Eu, and only the DFT relaxation tells the two apart. There Eu is trivalent, with its 4f electrons held in the core, so their levels are left out of the gap. Our DFT code has no PAW file of Eu, Gd or Yb with 4f in the core, so VASP calculated these cells. The undoped ones are our DFT code's. The blank's layer has as many cations as this one. What HSE06 adds to the blank is taken from a blank with eight. No cell was tested for whether bonds still join the silica to the hafnia.", "check_against_measurements": "At this dose the method failed its check. With La, Al and Y, mean shifts from the blank were 0.165 V off, where predicting no shift gives 0.166, though the three came out in the measured order. From the stack with no layer, which wasn't the check's zero, they were 0.05 V off. The measured values were interpolated or scaled from other doses, and the other elements and quantities are unchecked at this one. No measured shift was compared for Eu.", "limits": "There is no silicon channel, gate metal or fixed charge, and the layer was put at the interface by hand. The potentials have no explicit long-range electrostatics. PET-MAD's energies favour large dipoles more than r²SCAN's do, so it probably exaggerates differences between layers. The slab's free faces can set its gap. The melt's height is fixed by an assumed volume for each oxide, which the added thickness mostly repeats.", "note": "This is one small glass. Its step scatters from glass to glass by 0.6 to 1.2 V, depending on the layer, so only the mean of many is a prediction. A state's shares are of its weight inside VASP's PAW spheres, and another division would give other shares.", "zero_of_the_shifts": "The blank only adds HfO₂ to HfO₂, which should shift nothing, yet its vacuum step lies 0.21 ± 0.05 V from that of the stack with no layer, for an unknown cause. So the zero of these shifts is unsure by about that much, and those from the blank were mostly more negative than the measured ones.", "threshold_shift_of_all_cells_V": {"mean": -0.26, "standard_error": 0.078, "cells": 127, "mean_from_the_stack_with_no_layer": -0.049}, "r2SCAN": {"vacuum_step_hafnia_less_silica_eV": -0.778, "slab_gap_eV": 4.268, "highest_filled_state_shares": {"O": 0.91, "Si": 0.0, "Hf": 0.08, "Eu": 0.01}, "lowest_empty_state_shares": {"O": 0.15, "Si": 0.0, "Hf": 0.82, "Eu": 0.03}, "threshold_shift_V": -0.21, "largest_force_left_eV_per_angstrom": 0.065, "dopants": {"Eu": {"effective_coordination_number": 5.27, "oxygen_bond_angstrom": 2.296, "share_of_its_oxygens_on_Si": 0.47, "share_of_its_oxygens_on_Hf": 0.65}}, "Si_O_Si_bridges": 44, "oxygens_on_one_Si": 8, "O_O_bonds": 0}, "structure_from_the_learned_potentials": {"cell_angstrom": [10.5, 10.5, 28.0], "elements": "O O O O O O Si O O O O Si O Si O O O O O O Si Si O O O Si O O Si Si O O Si O O O Si Si O O O Si O Si O Si O O O O O Si Si Si O O Si Si O Si O Si O Si O O O Si O O O Si O O O Hf O O O Hf Hf Hf O O O Hf Hf O O O O O O O O O O O Hf O O Hf O Hf O Hf O O Hf Hf O O Hf O O Hf Hf Hf O O O O O Hf Hf Hf O O O O O O Hf O O O Hf Hf O O Hf Hf O O Eu Eu O Eu Eu O O O O O", "tags": "1000110101101101010001000110101111010011010010111001100011011011001000101211222212112122121222211111122121122121211221122221211112122112111222121111111111", "positions_angstrom": [[10.226, 4.68, 12.564], [0.661, 9.747, 8.455], [6.392, 0.08, 6.19], [7.056, 6.276, 8.08], [0.273, 0.815, 13.687], [6.594, 4.491, 10.013], [3.548, 4.322, 8.702], [2.658, 0.558, 12.803], [1.014, 5.761, 5.832], [2.009, 8.83, 10.663], [10.05, 9.036, 11.365], [2.032, 4.522, 6.131], [4.424, 6.625, 12.179], [6.406, 9.53, 10.208], [0.21, 8.219, 6.337], [8.599, 2.019, 9.74], [8.786, 9.761, 7.179], [3.705, 5.368, 9.917], [6.623, 9.384, 8.604], [3.448, 2.837, 9.349], [7.683, 5.137, 9.01], [4.874, 8.162, 12.464], [4.848, 4.446, 7.732], [6.923, 8.059, 6.254], [3.56, 4.6, 5.479], [10.402, 5.736, 9.691], [4.962, 4.2, 12.045], [0.083, 6.417, 8.243], [1.61, 10.139, 9.769], [8.781, 2.547, 8.204], [5.131, 8.91, 11.049], [2.363, 5.034, 12.144], [3.131, 10.161, 14.041], [3.616, 8.76, 13.292], [0.452, 0.403, 6.076], [1.394, 2.716, 12.154], [10.4, 6.648, 6.633], [6.131, 1.59, 6.757], [0.64, 4.336, 10.115], [7.603, 8.786, 10.996], [1.228, 3.154, 5.682], [0.98, 4.189, 11.747], [7.602, 1.926, 7.316], [0.953, 1.858, 6.643], [0.59, 6.734, 10.703], [5.069, 4.354, 6.125], [8.811, 5.74, 10.011], [5.979, 7.984, 13.662], [7.168, 2.729, 11.865], [2.431, 1.623, 7.252], [10.278, 2.245, 7.697], [1.189, 1.148, 12.4], [7.705, 1.489, 10.999], [3.51, 1.493, 8.444], [5.62, 2.829, 5.805], [5.017, 1.381, 7.911], [8.667, 9.394, 12.069], [6.58, 4.205, 11.621], [8.871, 6.285, 6.147], [3.818, 5.263, 11.523], [0.921, 0.665, 10.824], [7.275, 6.494, 6.488], [7.251, 5.252, 12.624], [0.833, 8.088, 11.484], [2.263, 4.556, 7.743], [8.531, 4.134, 8.072], [6.434, 0.633, 10.458], [10.399, 9.663, 7.009], [6.222, 5.468, 5.733], [3.064, 0.186, 9.254], [0.898, 7.643, 13.01], [7.186, 9.444, 7.069], [2.362, 1.48, 16.798], [4.087, 10.461, 22.509], [4.19, 6.947, 18.755], [9.431, 8.422, 18.422], [9.324, 2.815, 20.507], [7.583, 8.021, 22.463], [7.589, 10.464, 22.512], [5.834, 4.062, 22.091], [5.827, 3.127, 18.409], [7.586, 1.404, 20.986], [0.565, 4.178, 18.637], [7.597, 1.669, 18.893], [4.085, 2.768, 22.458], [4.208, 0.613, 16.884], [4.09, 6.648, 20.985], [9.336, 0.284, 20.698], [0.481, 6.074, 15.162], [4.084, 5.212, 22.517], [3.975, 9.429, 18.023], [2.33, 2.808, 20.506], [0.59, 5.208, 22.521], [9.331, 8.062, 20.506], [5.838, 0.285, 20.694], [3.938, 5.966, 15.101], [7.56, 4.174, 18.617], [6.158, 7.243, 16.677], [2.235, 2.891, 18.346], [7.447, 6.914, 18.876], [4.087, 4.125, 18.556], [5.839, 9.314, 22.084], [5.832, 2.812, 20.503], [3.94, 5.582, 17.124], [7.584, 5.213, 22.521], [9.402, 3.005, 18.379], [5.853, 4.668, 16.65], [0.58, 2.766, 22.462], [9.333, 4.063, 22.096], [5.869, 8.341, 18.324], [5.838, 5.533, 20.701], [4.114, 1.629, 18.801], [7.586, 6.652, 20.991], [2.308, 7.069, 16.921], [7.654, 9.486, 18.594], [2.34, 9.31, 22.084], [0.59, 6.646, 20.989], [7.601, 0.528, 17.217], [7.798, 6.412, 15.08], [2.346, 8.057, 20.499], [7.579, 2.77, 22.464], [4.093, 8.019, 22.457], [9.338, 5.536, 20.709], [2.265, 8.342, 18.424], [4.086, 1.399, 20.984], [0.505, 5.638, 17.146], [0.61, 6.988, 18.889], [0.631, 9.413, 17.874], [0.563, 1.711, 18.897], [0.595, 8.017, 22.456], [9.301, 7.034, 17.094], [2.338, 5.53, 20.699], [9.337, 9.315, 22.089], [2.049, 9.524, 15.101], [9.31, 4.483, 16.847], [0.588, 10.457, 22.515], [7.66, 5.68, 17.225], [7.312, 8.435, 15.229], [2.268, 4.458, 16.888], [2.334, 0.282, 20.695], [0.585, 1.398, 20.988], [2.336, 4.062, 22.091], [5.926, 1.763, 16.886], [5.839, 8.061, 20.499], [9.509, 6.314, 13.587], [5.867, 5.655, 14.295], [8.478, 0.511, 12.038], [2.229, 7.248, 14.658], [0.364, 0.376, 15.84], [8.544, 8.652, 13.509], [4.27, 0.376, 14.89], [8.768, 9.611, 16.136], [9.242, 1.661, 16.808], [6.133, 9.704, 16.51]]}, "structure_after_r2SCAN": {"cell_angstrom": [10.5, 10.5, 28.0], "elements": "O O O O O O Si O O O O Si O Si O O O O O O Si Si O O O Si O O Si Si O O Si O O O Si Si O O O Si O Si O Si O O O O O Si Si Si O O Si Si O Si O Si O Si O O O Si O O O Si O O O Hf O O O Hf Hf Hf O O O Hf Hf O O O O O O O O O O O Hf O O Hf O Hf O Hf O O Hf Hf O O Hf O O Hf Hf Hf O O O O O Hf Hf Hf O O O O O O Hf O O O Hf Hf O O Hf Hf O O Eu Eu O Eu Eu O O O O O", "tags": "1000110101101101010001000110101111010011010010111001100011011011001000101211222212112122121222211111122121122121211221122221211112122112111222121111111111", "positions_angstrom": [[10.27, 4.575, 12.584], [0.661, 9.747, 8.455], [6.392, 0.08, 6.19], [7.056, 6.276, 8.08], [0.354, 1.012, 13.529], [6.567, 4.491, 9.977], [3.548, 4.322, 8.702], [2.734, 0.624, 12.598], [1.014, 5.761, 5.832], [1.977, 8.839, 10.597], [9.995, 9.157, 11.194], [2.032, 4.522, 6.131], [4.423, 6.757, 12.122], [6.389, 9.607, 10.18], [0.21, 8.219, 6.337], [8.601, 2.08, 9.75], [8.786, 9.761, 7.179], [3.7, 5.394, 9.899], [6.623, 9.384, 8.604], [3.448, 2.837, 9.349], [7.683, 5.137, 9.01], [4.922, 8.279, 12.395], [4.848, 4.446, 7.732], [6.923, 8.059, 6.254], [3.56, 4.6, 5.479], [10.384, 5.772, 9.699], [4.965, 4.328, 12.055], [0.083, 6.417, 8.243], [1.606, 10.169, 9.732], [8.781, 2.547, 8.204], [5.09, 8.993, 10.953], [2.357, 5.21, 12.143], [3.244, 10.378, 13.914], [3.722, 8.94, 13.248], [0.452, 0.403, 6.076], [1.643, 2.812, 11.984], [10.4, 6.648, 6.633], [6.131, 1.59, 6.757], [0.688, 4.418, 10.1], [7.552, 8.877, 11.025], [1.228, 3.154, 5.682], [1.047, 4.252, 11.725], [7.602, 1.926, 7.316], [0.953, 1.858, 6.643], [0.436, 6.778, 10.794], [5.069, 4.354, 6.125], [8.797, 5.738, 10.012], [6.069, 8.128, 13.544], [7.112, 2.784, 11.869], [2.431, 1.623, 7.252], [10.278, 2.245, 7.697], [1.286, 1.276, 12.253], [7.677, 1.572, 10.987], [3.51, 1.493, 8.444], [5.62, 2.829, 5.805], [5.017, 1.381, 7.911], [8.673, 9.517, 12.013], [6.57, 4.267, 11.59], [8.871, 6.285, 6.147], [3.819, 5.378, 11.51], [0.918, 0.749, 10.724], [7.275, 6.494, 6.488], [7.317, 5.332, 12.515], [0.756, 8.2, 11.419], [2.263, 4.556, 7.743], [8.531, 4.134, 8.072], [6.427, 0.711, 10.408], [10.399, 9.663, 7.009], [6.222, 5.468, 5.733], [3.064, 0.186, 9.254], [0.82, 7.896, 12.966], [7.186, 9.444, 7.069], [2.438, 1.829, 16.601], [4.127, 10.845, 22.291], [4.235, 7.306, 18.584], [9.431, 8.764, 18.192], [9.364, 3.199, 20.29], [7.624, 8.405, 22.246], [7.629, 10.848, 22.294], [5.875, 4.446, 21.874], [5.875, 3.446, 18.203], [7.626, 1.788, 20.769], [0.59, 4.498, 18.472], [7.618, 2.011, 18.676], [4.125, 3.152, 22.241], [4.244, 0.935, 16.681], [4.13, 7.033, 20.768], [9.377, 0.669, 20.48], [0.526, 6.233, 15.041], [4.124, 5.596, 22.299], [4.012, 9.755, 17.807], [2.37, 3.192, 20.288], [0.63, 5.592, 22.304], [9.372, 8.446, 20.288], [5.879, 0.67, 20.476], [3.981, 6.176, 15.024], [7.6, 4.503, 18.474], [6.201, 7.52, 16.549], [2.283, 3.227, 18.158], [7.52, 7.293, 18.687], [4.139, 4.452, 18.418], [5.879, 9.698, 21.866], [5.872, 3.196, 20.286], [3.973, 5.897, 17.027], [7.625, 5.597, 22.303], [9.424, 3.32, 18.181], [5.903, 4.939, 16.55], [0.62, 3.15, 22.244], [9.374, 4.447, 21.878], [5.898, 8.688, 18.145], [5.878, 5.917, 20.484], [4.166, 1.966, 18.587], [7.626, 7.036, 20.774], [2.341, 7.342, 16.795], [7.649, 9.842, 18.437], [2.38, 9.695, 21.866], [0.63, 7.03, 20.771], [7.622, 0.835, 17.026], [7.834, 6.612, 14.986], [2.386, 8.442, 20.282], [7.619, 3.154, 22.246], [4.134, 8.403, 22.239], [9.378, 5.92, 20.491], [2.292, 8.685, 18.233], [4.126, 1.784, 20.766], [0.538, 5.939, 17.022], [0.642, 7.349, 18.697], [0.67, 9.736, 17.705], [0.604, 2.044, 18.665], [0.635, 8.401, 22.238], [9.349, 7.317, 16.919], [2.378, 5.914, 20.481], [9.377, 9.699, 21.871], [2.192, 9.803, 15.033], [9.339, 4.783, 16.703], [0.628, 10.842, 22.297], [7.714, 5.988, 17.107], [7.37, 8.642, 15.119], [2.313, 4.769, 16.767], [2.375, 0.666, 20.478], [0.626, 1.782, 20.771], [2.376, 4.446, 21.874], [5.956, 2.066, 16.678], [5.879, 8.445, 20.282], [9.524, 6.367, 13.444], [5.916, 5.728, 14.247], [8.466, 0.619, 12.02], [2.275, 7.47, 14.531], [0.439, 0.701, 15.745], [8.617, 8.832, 13.471], [4.364, 0.705, 14.684], [8.822, 9.833, 16.097], [9.227, 1.979, 16.612], [6.19, 9.983, 16.292]]}, "run_times": ["melt and quench of 2 cells with the learned potential PET-MAD, 64 runs (154 atoms): 1,886 to 5,614 s each on 4 vCPUs (AMD EPYC, Intel Xeon).", "r²SCAN relaxation in VASP, 127 runs (154 atoms): 874 to 3,984 s each on 16 vCPUs (AMD EPYC, Intel Xeon).", "HSE06 single point in VASP, 4 runs (154 atoms): 1,485 to 1,872 s each on 16 vCPUs (AMD EPYC, Intel Xeon)."]}